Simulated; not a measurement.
{"formula": "VO2", "space_group": "I4/m", "property": "phonon spectrum", "method": {"name": "harmonic phonons by finite displacements in r²SCAN+U", "program": "The DFT code for the forces and phonopy 4.13 for the interpolation, with our own scripts for the force constants and sums", "known_error": "In our tests of r²SCAN on magnetic insulators, mostly with a U, the highest optical frequency at Γ, without any longitudinal shift, was typically 1% from the measured one and at worst 35% (17 crystals), and the entropy, which lacks the spins' part, up to 22% too low (4)."}, "notes": ["The force constants are from frozen waves at 8 distinct wavevectors, on a superlattice that is at least 16 Å across.", "The LO–TO splitting is from Born charges and ε∞ found by perturbation theory with PBEsol+U, on the crystal as relaxed in PBEsol+U, with a U of 2.4 eV on V, so the longitudinal modes and the highest frequency are less sure than the rest.", "The optical frequencies at Γ are without the shift of the longitudinal modes.", "The sums over the modes are given whether or not the crystal survives to each temperature, and leave out anharmonicity, thermal expansion and the spins' part.", "An instability between the calculated wavevectors could be missed, as could a weak one to a uniform strain.", "The Debye temperature is that of a Debye spectrum with the same mean frequency, and can lie far from the usual one, which rests on the sound waves.", "The dispersion's lines are in the reciprocal axes of the conventional cell, and run from Γ up to the wave that doubles the primitive cell. A point with * is interpolated, which is least sure for the lowest branches, and can make a real mode imaginary. At ζ = 0 the longitudinal modes have their shift for that direction.", "Wavevectors q are in the reciprocal axes of the conventional cell. After ≡ comes the shortest equivalent one.", "The remaining notes are on the crystal's structure and ground state.", "r²SCAN+U can choose the wrong magnetic order, or give one to a crystal that really has none.", "A U can give moments to a compound with one d electron that really has none, as it does the metal SrVO₃, and VO₂, whose ions really pair."], "caution": "The crystal's structure or ground state is in some doubt; see the notes after the results.", "values": {"has_imaginary_modes": false, "highest_frequency_cm-1": 826, "optical_frequencies_at_gamma_cm-1": [119, 148, 161, 176, 176, 205, 221, 221, 297, 297, 313, 351, 358, 381, 387, 411, 414, 451, 451, 471, 471, 477, 480, 480, 480, 569, 569, 604, 682, 717, 757, 785, 785], "highest_longitudinal_frequency_at_gamma_cm-1": 812, "frequencies_at_zone_boundary_cm-1": {"q = (1/2, 1/2, 0)": [54, 86, 99, 103, 147, 164, 171, 172, 199, 262, 266, 266, 289, 314, 320, 362, 377, 395, 407, 410, 449, 451, 474, 474, 486, 487, 511, 538, 574, 593, 690, 695, 743, 755, 786, 817], "q = (0, 0, 1) ≡ (1, 0, 0)": [58, 93, 93, 97, 157, 188, 188, 189, 203, 217, 237, 262, 262, 327, 327, 389, 407, 407, 424, 424, 436, 437, 457, 473, 479, 479, 493, 494, 577, 606, 688, 688, 742, 742, 774, 826], "q = (1/2, 0, 1/2)": [152, 177, 184, 187, 220, 226, 239, 244, 289, 292, 301, 303, 337, 341, 363, 367, 387, 388, 400, 402, 454, 454, 471, 476, 488, 500, 513, 518, 581, 588, 606, 615, 700, 704, 716, 719]}, "dispersion_cm-1": {"(ζ, 0, 0)": {"ζ = 0": [0, 0, 0, 119, 148, 161, 176, 176, 205, 221, 252, 297, 313, 326, 351, 358, 381, 387, 411, 414, 451, 451, 471, 477, 480, 480, 480, 534, 569, 604, 682, 717, 731, 757, 785, 812], "ζ = 1/2*": [57, 67, 107, 108, 110, 165, 179, 180, 224, 240, 242, 284, 285, 310, 337, 373, 390, 399, 407, 411, 443, 455, 473, 474, 478, 483, 491, 522, 586, 593, 685, 700, 737, 754, 779, 824], "ζ = 1": [58, 93, 93, 97, 157, 188, 188, 189, 203, 217, 237, 262, 262, 327, 327, 389, 407, 407, 424, 424, 436, 437, 457, 473, 479, 479, 493, 494, 577, 606, 688, 688, 742, 742, 774, 826]}, "(ζ, ζ, 0)": {"ζ = 0": [0, 0, 0, 119, 148, 161, 176, 176, 205, 221, 252, 297, 313, 326, 351, 358, 381, 387, 411, 414, 451, 451, 471, 477, 480, 480, 480, 534, 569, 604, 682, 717, 731, 757, 785, 812], "ζ = 1/4*": [26, 51, 86, 115, 129, 167, 170, 175, 212, 230, 269, 283, 295, 311, 344, 362, 378, 390, 409, 412, 449, 451, 471, 479, 481, 488, 491, 537, 571, 600, 684, 708, 735, 759, 786, 814], "ζ = 1/2": [54, 86, 99, 103, 147, 164, 171, 172, 199, 262, 266, 266, 289, 314, 320, 362, 377, 395, 407, 410, 449, 451, 474, 474, 486, 487, 511, 538, 574, 593, 690, 695, 743, 755, 786, 817]}, "(0, 0, ζ)": {"ζ = 0": [0, 0, 0, 119, 148, 161, 176, 176, 221, 221, 297, 297, 313, 351, 358, 381, 387, 411, 414, 423, 451, 451, 471, 471, 480, 480, 480, 569, 569, 604, 636, 682, 717, 757, 785, 785], "ζ = 1/2*": [160, 176, 176, 187, 215, 233, 233, 257, 291, 293, 293, 305, 332, 352, 352, 384, 387, 388, 388, 392, 453, 456, 456, 478, 501, 501, 505, 521, 570, 606, 606, 624, 691, 711, 711, 725], "ζ = 1": [58, 93, 93, 97, 157, 188, 188, 189, 203, 217, 237, 262, 262, 327, 327, 389, 407, 407, 424, 424, 436, 437, 457, 473, 479, 479, 493, 494, 577, 606, 688, 688, 742, 742, 774, 826]}}, "density_of_states": {"bin_width_cm-1": 50, "percent_of_modes": [0, 2, 5, 10, 5, 10, 9, 10, 9, 12, 6, 6, 2, 6, 5, 3, 1]}, "mean_frequency_cm-1": 407, "mean_frequency_by_element_cm-1": {"V": 303, "O": 460}, "debye_temperature_of_the_mean_frequency_K": 782, "widest_gap_cm-1": 0, "zero_point_energy_meV_per_atom": 75.8, "vibrational_free_energy_meV_per_atom": {"50 K": 76, "100 K": 75, "200 K": 69, "298 K": 57, "600 K": -16, "1000 K": -166}, "vibrational_entropy_J_per_K_mol_atoms": {"50 K": 0.5, "100 K": 2.7, "200 K": 9.0, "298 K": 15.3, "600 K": 29.8, "1000 K": 41.8}, "isochoric_heat_capacity_J_per_K_mol_atoms": {"50 K": 1.4, "100 K": 5.4, "200 K": 13.4, "298 K": 18.0, "600 K": 22.8, "1000 K": 24.1}, "isochoric_specific_heat_at_298_K_J_per_g_K": 0.65, "mean_on_site_force_constant_N_per_m": {"V": 359, "O": 227}, "rms_displacement_along_one_axis_at_298_K_Å": {"V": 0.068, "O": 0.075}, "rms_displacement_along_one_axis_at_0_K_Å": {"V": 0.039, "O": 0.053}, "rms_displacement_by_axis_at_298_K_Å": {"V": {"c": 0.063, "perpendicular to c": 0.07}, "O": {"c": 0.071, "perpendicular to c": 0.077}}}, "measured": ["Measured on VO2 (phase not stated): Debye temperature 700 K (powder, calorimetric, from heat capacity at 150 K, insulating phase).", "Measured on VO2 (phase not stated): Debye temperature 750 K (150 to 300 K, calorimetric, heat capacity).", "Measured on VO2 (P21/c): Debye temperature 700 K (calorimetric, from heat capacity at 50-100 K, vacuum adiabatic calorimetry).", "Measured on V2O4 (P21/c): heat capacity 118 J/(mol K) (298 K).", "Measured on V2O4 (P21/c): heat capacity 115.4 J/(mol K) (298.15 K).", "Measured on VO2 (P21/c): heat capacity 14.2 cal/(mol K) (298 K).", "Measured on VO2 (low-temperature phase, P21/c): highest zone-centre phonon 710 cm⁻¹ (infrared-active, E perpendicular to a_m, infrared spectroscopy).", "Measured on VO2 (P21/c): standard entropy 51 J/(mol K) (298 K).", "Measured on V2O4 (α, P21/c): standard entropy 24.5 cal/(mol K), or 17.1 J/(K·mol of atoms) (298 K).", "Measured on VO2 (alpha, monoclinic, P21/c): standard entropy 51.5 J/(mol K) (298 K)."], "structure": {"cell": {"a": 9.791, "c": 3.011}, "sites": [["V", "8h", 0.1509, 0.3306, 0], ["O", "8h", 0.1591, 0.7923, 0], ["O", "8h", 0.1665, 0.5294, 0]], "relaxed_in": "r²SCAN+U (U = 1 eV on V)", "starting_structure": "a calculated one from the Alexandria database"}, "ground_state": {"method": "r²SCAN+U", "program": "dft", "energy_above_hull_meV_per_atom": 60, "magnetic_order": "ferromagnetic"}, "notes_on_the_results": {"notes": ["The zone's boundary is listed only where a wave doubles the cell. The softest mode there has 63% of its kinetic energy on V and 37% on O, and moves the atoms mostly perpendicular to c.", "The spectrum has no gap wider than 6 cm⁻¹.", "The forces are those of its calculated ferromagnetic order at 0 K.", "The remaining notes are on the crystal's structure and ground state.", "The crystal lies 60 meV per atom above another structure of this formula, one from our own calculations in space group P2_1/c.", "Another structure of this formula, a measured one (COD 3000344) in space group P2_1/c, lies 51 meV per atom below the crystal.", "The gap depends on the magnetic order: on the k-points of the final runs in r²SCAN+U, an order with opposed spins at +7.9 meV per V has a gap about 0.4 eV wider than the given order's."]}, "run_times": {"this_property": ["r²SCAN+U single point, 59 runs (spin-polarised): from 17 s (12 atoms, 648 k-points) to 4.8 min (36 atoms, 6×6×6 k-mesh) on 16 vCPUs, summing to 2.3 h.", "r²SCAN+U single point, 32 runs (72 atoms, 108 k-points, spin-polarised): 3.8 to 6.2 min each on 32 vCPUs (AMD EPYC), summing to 2.6 h.", "PBEsol+U single point, 6 runs (12 atoms, spin-polarised): from 5 s (81 k-points) to 21 s (320 k-points) on 4 vCPUs (AMD EPYC), summing to 68 s.", "PBEsol+U search for the lowest filling of the orbitals, 2 runs (12 atoms, 24 k-points, spin-polarised, light settings): 4 to 11 s each on 4 vCPUs (AMD EPYC).", "PBEsol+U relaxation (12 atoms, 135 k-points, spin-polarised, 6 steps): 12 s on 16 vCPUs (AMD EPYC).", "PBEsol+U single point with band energies (12 atoms, 324 k-points, bands at 116 k-points, spin-polarised): 12 s on 16 vCPUs (AMD EPYC).", "PBEsol+U single point with band energies (12 atoms, 324 k-points, bands at 10 k-points, spin-polarised): 20 s on 4 vCPUs (AMD EPYC).", "PBEsol+U DFPT permittivity and Born charges with their ground state (12 atoms, 160 k-points, further k-points of its own for the field's response, spin-polarised): 32 s on 16 vCPUs (AMD EPYC).", "phonopy, phonon spectrum and thermal properties from given force constants (12 atoms): 6 s on 4 vCPUs (AMD EPYC).", "phonopy, phonon density of states from given force constants (12 atoms): 4 s on 4 vCPUs (AMD EPYC).", "phonopy, phonon dispersion from given force constants (12 atoms): 2 s on 4 vCPUs (AMD EPYC).", "Together these used 122 vCPU-hours."]}}